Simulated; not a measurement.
{"formula": "CsAuSe", "space_group": "Cmcm", "property": "lattice thermal conductivity", "of": {"temperature_K": 600}, "method": {"name": "the phonons' Boltzmann equation with three-phonon, four-phonon and isotope scattering, and wave-like tunnelling between branches, on forces from r²SCAN+rVV10", "program": "The DFT code, phono3py 4.13 and FourPhonon 1.3, with our own scripts for the force constants", "known_error": "In our tests near 300 K, some in PBEsol, crystals that were too anharmonic for this method or had imaginary modes came out at 0.3 to 4 times the measured value."}, "notes": ["Wavevectors q are in the reciprocal axes of the conventional cell. After ≡ comes the shortest equivalent one.", "The values leave out spin–orbit coupling.", "The remaining notes are on the crystal's structure and ground state.", "The gap in r²SCAN+rVV10 is typically 20 to 30% too narrow, by our tests.", "With spin–orbit coupling a gap in r²SCAN+rVV10 is usually too narrow, so it needn't be nearer the real one than the gap without."], "caution": "Some of these results are doubtful; see the notes after them.", "values": {"conductivity_W_per_m_K": null}, "structure": {"cell": {"a": 7.095, "b": 8.64, "c": 6.821}, "sites": [["Cs", "4c", 0, 0.3722, 0.25], ["Au", "4a", 0, 0, 0], ["Se", "4c", 0, 0.799, 0.25]], "relaxed_in": "r²SCAN+rVV10", "starting_structure": "a measured one from the Crystallography Open Database"}, "ground_state": {"method": "r²SCAN+rVV10", "program": "dft", "energy_above_hull_meV_per_atom": 0, "magnetic_order": "none"}, "notes_on_the_results": {"notes": ["The conductivity isn't settled, since in displacements as large as thermal motion's at 600 K the cubic forces are 35.4% of the harmonic ones, and we trust force constants of the lattice at rest only up to 30%. The fitted force constants give no imaginary phonon.", "Its phonons' widths are on average 14.8% of their frequencies, where we trust this perturbation theory only up to 8%. Without four-phonon scattering, whose calculated rates are unsure once they are so high, the mean width would be 8.3%. The solution itself came to 0.39 W/(m K), as a mean over directions. That and the figures below may be far off, and count as no values. In our tests, crystals that were too anharmonic mostly came out at 0.4 to 0.9 times their measured conductivities, but CuI at 4 times. The force constants were fitted to the forces in 156 randomly displaced supercells, with Born charges found by perturbation theory with r²SCAN.", "By direction, the solution came to 0.52 W/(m K) along a, 0.27 along b and 0.38 along c.", "The heat capacity is 1.18 MJ/(m³ K). In displacements as large as classical thermal motion's, the cubic forces are 35% of the harmonic ones. The strongest bonds set that figure, which says little of a loosely held atom. Over all the modes, most of which carry little heat, the phonons' widths are on average 14.8% of their frequencies, and would be 8.3% without four-phonon scattering. Four-phonon collisions make 30% of the scattering of those that carry the heat.", "Half of the heat is carried by phonons below 23 cm⁻¹, and nine tenths below 59, in a spectrum that reaches 240 and whose widest gap runs from 123 to 191. Half is carried by free paths of over 2.2 nm, in modes that hold 5.0% of the heat capacity. Half is carried by phonons that are faster than 1.3 km/s, and half by those that live longer than 1.2 ps. These medians follow whichever modes still carry the heat, so more scattering can raise them.", "By frequency, in steps of 10 cm⁻¹ from zero, the shares of the heat are 8, 33, 24, 10, 6, 10 and 4%, with 5% above 70. By branch, counted from the lowest at each wavevector, the first 6 carry 28, 28, 13, 8, 2 and 4%, and the other 12 together 18%.", "These are the 8 modes with the largest shares of the heat on this mesh of 2,178 wavevectors, each with its number of equivalent wavevectors, its frequency, speed and lifetime, and their joint share: branch 2 at q = (1/11, 1/9, 1/11), ×8, 11 cm⁻¹, 2.4 km/s, 3.4 ps, 0.9%; branch 3 at q = (1/11, 0, 1/11), ×4, 11 cm⁻¹, 2.3 km/s, 5.6 ps, 0.8%; branch 2 at q = (1/11, 0, 0), ×2, 3 cm⁻¹, 0.58 km/s, 150 ps, 0.8%; branch 1 at q = (0, 0, 1/11), ×2, 3 cm⁻¹, 0.61 km/s, 120 ps, 0.7%; branch 2 at q = (1/11, 1/9, 2/11), ×8, 12 cm⁻¹, 2.2 km/s, 3.1 ps, 0.6%; branch 2 at q = (3/11, 1/9, 1/11), ×8, 17 cm⁻¹, 2.1 km/s, 3.3 ps, 0.6%; branch 1 at q = (1/11, 0, 1/11), ×4, 7 cm⁻¹, 1.4 km/s, 10 ps, 0.6%; branch 2 at q = (4/11, 1/9, 1/11), ×8, 18 cm⁻¹, 2.0 km/s, 3.8 ps, 0.5%. The modes nearest Γ also stand for the longer waves that the mesh misses, so their shares, and those of the lowest frequencies, depend on the mesh. The four-phonon rates are sampled at random, so the lifetime and share of a mode that is scattered mostly that way can be far off.", "It would be 59% higher without four-phonon scattering, the same with one isotope of each element, and 14% lower by relaxation times, which treat every collision as resisting the flow. Tunnelling between modes gives 30% of it, or 0.12 W/(m K), which is left out of the shares of the heat above. Our own correction for the longest sound waves, which phono3py's mesh samples poorly, gives 2% of the conductivity. In grains of 100 nm, whose walls scatter every phonon, it is 0.38 W/(m K), or 97% as much. That includes 0.12 W/(m K) of tunnelling, which was calculated again with the walls' scattering added to the modes' widths. Of the heat in those grains, tunnelling aside, half is carried below 24 cm⁻¹ and nine tenths below 59, and the lowest three branches carry 67%. With tunnelling, the conductivity within such a grain is 0.50 W/(m K) along a, 0.26 along b and 0.37 along c. Tunnelling isn't calculated again for the mean values without four-phonon scattering and with one isotope of each element, but is held at 0.12 W/(m K).", "By the fitted force constants, the lowest optical mode at Γ is 14 cm⁻¹, moving the atoms mostly along a, with 59% of its kinetic energy on Cs and 41% on Se; and the lowest mode of the waves that double the cell, at the zone-boundary point q = (1, 0, 0) ≡ (0, 1, 0), is 6 cm⁻¹, moving the atoms mostly along a, with 60% of its kinetic energy on Cs and 40% on Se. Under 40 cm⁻¹ the fit can be off by tens of cm⁻¹, and can hide a weak instability. A mode can be low because its atoms are heavy, so these shares needn't show which atom is held most loosely.", "At 600 K its phonons are strongly damped. Heat then also shifts their frequencies, which is left out, and can change the value by a third or more.", "Its harmonic spectrum, by frozen waves, leaves it unsettled whether any mode is imaginary. The lowest came out at 6i cm⁻¹ at the zone-boundary point q = (1, 0, 0) ≡ (0, 1, 0).", "The remaining notes are on the crystal's structure and ground state.", "Learned potentials relaxed some other structures of this formula and put them higher, and DFT didn't calculate them, so one may still be lower."]}, "run_times": {"this_property": ["Drawing of randomly displaced supercells: 1 s on 4 vCPUs (Intel Xeon).", "r²SCAN+rVV10 single point, 76 runs: from 6 s (30 atoms, 6 k-points) to 19 s (30 atoms, 18 k-points) on 16 vCPUs (AMD EPYC), summing to 14 min.", "r²SCAN+rVV10 single point, 84 runs: from 11 s (18 atoms, 2×2×2 k-mesh) to 30 s (24 atoms, 2×2×2 k-mesh) on 4 vCPUs (AMD EPYC), summing to 33 min.", "r²SCAN DFPT permittivity and Born charges with their ground state (6 atoms, 72 k-points, further k-points of its own for the field's response): 19 s on 16 vCPUs (AMD EPYC).", "phono3py and FourPhonon, phonon Boltzmann transport with three-phonon scattering and randomly sampled four-phonon processes, after a fit of force constants to given forces (6 atoms, 2,178 three-phonon q-points): 5.1 min on 16 vCPUs (Intel Xeon).", "Together these used 7.3 vCPU-hours."]}}